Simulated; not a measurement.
{"formula": "Y2PtZn", "space_group": "P2_1/m", "property": "relaxed structure and formation energy", "method": {"name": "r²SCAN", "program": "dft", "known_error": "On alloys and other crystals with few anions or none in our tests, it missed measured formation enthalpies by 0.05 eV per atom and volumes by 1.5% on average. Its competing phases and elements may have used one too. Put on one zero, their energies agreed within 0.13 meV per atom in nine of ten, but about one magnetic run in fifty ended in another state."}, "notes": ["A learned potential took the relaxation's first steps, and DFT finished it. No distortion of lower symmetry was looked for, except any that an order of spins or orbitals brings, so the crystal may be unstable against one.", "The values with spin–orbit coupling rest on a further run, with no atom moved. All the others leave it out.", "The hull is built from a list of measured and predicted phases of these elements, in the same method. Most of those were relaxed by a learned potential and then loosely by DFT, which in a few left the potential's cell as it was.", "In our tests the cohesive energies of 22 transition metals missed by 0.4 eV per atom on average, and a compound carries its elements' errors in proportion.", "The states at the Fermi level are averaged over about 0.1 eV.", "A label such as Y1 counts that element's sites, in the structure's order."], "caution": "Some of these results are doubtful; see the notes after them.", "structure": {"cell": {"a": 5.831, "b": 4.477, "c": 7.519, "beta": 112.75}, "sites": [["Y", "2e", 0.2121, 0.25, 0.4302], ["Y", "2e", 0.2335, 0.25, 0.9169], ["Pt", "2e", 0.645, 0.25, 0.2902], ["Zn", "2e", 0.6683, 0.25, 0.7939]], "relaxed_in": "r²SCAN", "before_relaxation": {"source": "a calculated one from the Alexandria database", "space_group": "P2_1/m", "cell": {"a": 5.855, "b": 4.527, "c": 7.511, "beta": 112.94}, "sites": [["Y", "2e", 0.2096, 0.25, 0.4283], ["Y", "2e", 0.2332, 0.25, 0.9163], ["Pt", "2e", 0.6464, 0.25, 0.2909], ["Zn", "2e", 0.6711, 0.25, 0.7954]]}}, "values": {"formation_energy_eV_per_atom": -0.884, "energy_above_hull_meV_per_atom": 0, "cohesive_energy_eV_per_atom": 4.73, "band_gap_eV": 0.0, "states_at_fermi_level_per_eV_per_atom": 0.74, "unenhanced_sommerfeld_coefficient_mJ_per_K2_per_mol_of_atoms": 1.76, "density_g_per_cm3": 8.04, "volume_Å3_per_atom": 22.63, "magnetic_order": "none", "formation_energy_with_spin_orbit_eV_per_atom": -0.879, "band_gap_with_spin_orbit_eV": 0.0, "states_at_fermi_level_with_spin_orbit_per_eV_per_atom": 0.71, "dimensions_of_bonding": 3, "is_polar": false, "nearest_neighbours_Å": {"Pt–Zn": 2.8, "Y–Pt": 2.9}, "neighbours": {"Y1": "4 Pt (2 at 2.96, 1 at 3.06 and 1 at 3.09 Å), 3 Zn (1 at 2.99 and 2 at 3.04 Å) and 3 Y (1 at 3.61 and 2 at 3.65 Å)", "Y2": "3 Pt (1 at 2.90 and 2 at 2.97 Å), 4 Zn (3 at 3.02 and 1 at 3.06 Å) and 5 Y (1 at 3.61, 2 at 3.64 and 2 at 3.65 Å)", "Pt": "2 Zn at 2.80 Å and 7 Y at 2.90 to 3.09 Å", "Zn": "2 Pt at 2.80 Å and 7 Y at 2.99 to 3.06 Å"}, "lowest_mixture_of_other_formulas": [{"formula": "Y5Pt3", "space_group": "P4/ncc", "share_of_atoms": 0.444, "formation_energy_eV_per_atom": -1.088, "structure_is_from": "Alexandria"}, {"formula": "YZn2", "space_group": "Imma", "share_of_atoms": 0.333, "formation_energy_eV_per_atom": -0.453, "structure_is_by_analogy": true}, {"formula": "Y4Pt3Zn", "space_group": "Pmm2", "share_of_atoms": 0.222, "formation_energy_eV_per_atom": -1.117, "structure_is_from": "Alexandria"}], "energy_above_that_mixture_meV_per_atom": -2}, "notes_on_the_results": {"notes": ["The formation energy is relative to hcp Y (ferromagnetic in r²SCAN, unlike the real metal; the moments lower it by about 40 meV per atom), fcc Pt and hcp Zn.", "Learned potentials relaxed some other structures of this formula and put them higher, and DFT didn't calculate them, so one may still be lower. The nearest is in space group Fm-3m, and is estimated to lie about 35 meV per atom higher.", "The relaxed crystal is itself among the listed phases, one from Alexandria.", "No lower state came from starting with parallel or opposed spins."]}, "run_times": {"relaxation_and_ground_state": ["The learned potential PET-MAD, first guess at the structure, which DFT may not use (8 atoms): 12 s on 4 vCPUs (AMD EPYC).", "r²SCAN single point, 9 runs (8 atoms): from 8 s (200 k-points, light settings) to 44 s (200 k-points, spin-polarised, light settings) on 4 vCPUs (AMD EPYC), summing to 3.8 min.", "r²SCAN single point, 3 runs: from 10 s (8 atoms, 490 k-points) to 16 s (16 atoms, 100 k-points, spin-polarised, light settings) on 16 vCPUs (AMD EPYC), summing to 42 s.", "r²SCAN relaxation, 2 runs (8 atoms): 15 s (210 k-points, 7 steps) and 20 s (490 k-points, 4 steps) on 16 vCPUs (AMD EPYC).", "r²SCAN single point with band energies (8 atoms, 270 k-points, bands at 349 k-points): 21 s on 16 vCPUs (AMD EPYC).", "r²SCAN single point with density of states (8 atoms, 96 k-points, 768-point k-mesh for the density of states): 10 s on 16 vCPUs (AMD EPYC).", "r²SCAN+SOC single point with density of states (8 atoms, 96 k-points, 768-point k-mesh for the density of states): 33 s on 16 vCPUs (AMD EPYC).", "Together these used 53 vCPU-minutes."]}}